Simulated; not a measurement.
{"formula": "YSc5N6", "space_group": "C2/m", "property": "lattice thermal conductivity", "of": {"temperature_K": 300}, "method": {"name": "the phonons' Boltzmann equation with three-phonon, four-phonon and isotope scattering, and wave-like tunnelling between branches, on forces from r²SCAN", "program": "The DFT code, phono3py 4.13 and FourPhonon 1.3, with our own scripts for the force constants", "known_error": "In our test of r²SCAN near 300 K on 44 crystals that are bonded in three dimensions, it lay typically 13% above single crystals' measured values and 50% above polycrystals', and one in ten was off by a factor of 2."}, "notes": ["Y and Sc are ordered here on sites with like surroundings, over which a real sample may mix them at random. The conductivity is the ordered model's. Scattering by disorder is left out, so the disordered alloy's may be several times lower, above all where it mixes unlike masses.", "The conductivity is a mean over directions, for the perfect lattice as it is at 0 K, whether or not that survives to this temperature.", "The force constants were fitted to the forces in 118 randomly displaced supercells, with Born charges found by perturbation theory with r²SCAN.", "The strongest bonds set the cubic forces' share, which says little of a loosely held atom.", "The carriers' medians are weighted by the heat that each mode carries, and that of the free path needn't be the product of the other two. These medians follow whichever modes still carry the heat, so more scattering can raise them.", "Branches are counted from the lowest at each wavevector.", "The phonons' mesh has 810 wavevectors, and a listed mode's share of the heat is that of all its equivalent wavevectors together. The modes nearest Γ also stand for the longer waves that the mesh misses, so their shares, and those of the lowest frequencies, depend on the mesh.", "Tunnelling between branches is in the conductivity, and is left out of the shares of the heat and of the medians.", "The grains' walls are taken to scatter every phonon. The values by axis within one grain have the bulk crystal's tunnelling.", "This cell is nearly made up of copies of a smaller one, whose branches it folds together, so tunnelling's share isn't settled. In our test, on structures that a learned potential relaxed and with its forces, practically pure MgO, Si and AlN in cells of 16 to 64 atoms got 11 to 25% less conductivity than in their own cells, and up to 22% of it counted as tunnelling, against under 1%.", "An element's sites are numbered in the order in which the structure lists them.", "Wavevectors q are in the reciprocal axes of the conventional cell."], "caution": "The crystal's structure or ground state is in some doubt; see the notes after the results.", "values": {"conductivity_W_per_m_K": 14, "conductivity_by_axis_W_per_m_K": {"a": 14, "b": 14, "c": 15}, "isotopically_pure_conductivity_W_per_m_K": 14, "conductivity_in_100_nm_grains_W_per_m_K": 8.5, "conductivity_by_axis_within_one_100_nm_grain_W_per_m_K": {"a": 8.6, "b": 8.0, "c": 8.7}, "frequency_below_which_heat_is_carried_in_100_nm_grains_cm-1": {"50%": 141, "90%": 346}, "percent_of_heat_by_the_lowest_three_branches_in_100_nm_grains": 62, "lattice_thermal_diffusivity_mm2_per_s": 5.4, "isochoric_heat_capacity_MJ_per_m3_K": 2.68, "heat_carriers": {"median_free_path_nm": 66, "median_speed_km_per_s": 5.1, "median_lifetime_ps": 12, "percent_of_heat_capacity_that_carries_half_the_heat": 0.6}, "frequency_below_which_heat_is_carried_cm-1": {"50%": 100, "90%": 305}, "percent_of_heat_by_frequency_cm-1": {"0 to 50": 11, "50 to 100": 40, "100 to 150": 21, "150 to 200": 7, "200 to 250": 3, "250 to 300": 7, "300 to 350": 5, "350 to 400": 3, "over 400": 3}, "percent_of_heat_by_branch": {"1": 16, "2": 36, "3": 26, "4": 1, "5": 1, "6": 1, "7 to 36": 20}, "modes_that_carry_the_most_heat": [{"branch": 3, "at": "q = (0, 0, 1/9)", "equivalent_wavevectors": 2, "frequency_cm-1": 67, "speed_km_per_s": 9.4, "lifetime_ps": 52, "percent_of_heat": 4.3}, {"branch": 2, "at": "q = (0, 1/5, 0)", "equivalent_wavevectors": 2, "frequency_cm-1": 40, "speed_km_per_s": 5.8, "lifetime_ps": 110, "percent_of_heat": 3.6}, {"branch": 3, "at": "q = (1/9, 0, 0)", "equivalent_wavevectors": 2, "frequency_cm-1": 66, "speed_km_per_s": 9.4, "lifetime_ps": 41, "percent_of_heat": 3.3}, {"branch": 3, "at": "q = (0, 1/5, 0)", "equivalent_wavevectors": 2, "frequency_cm-1": 65, "speed_km_per_s": 9.3, "lifetime_ps": 32, "percent_of_heat": 2.7}, {"branch": 2, "at": "q = (0, 1/5, 1/9)", "equivalent_wavevectors": 4, "frequency_cm-1": 57, "speed_km_per_s": 5.6, "lifetime_ps": 53, "percent_of_heat": 2.6}, {"branch": 2, "at": "q = (1/9, 1/5, 0)", "equivalent_wavevectors": 4, "frequency_cm-1": 57, "speed_km_per_s": 5.5, "lifetime_ps": 52, "percent_of_heat": 2.6}, {"branch": 1, "at": "q = (1/9, 0, −1/9)", "equivalent_wavevectors": 2, "frequency_cm-1": 47, "speed_km_per_s": 5.6, "lifetime_ps": 83, "percent_of_heat": 2.5}, {"branch": 2, "at": "q = (1/9, 0, −1/9)", "equivalent_wavevectors": 2, "frequency_cm-1": 47, "speed_km_per_s": 5.6, "lifetime_ps": 82, "percent_of_heat": 2.4}], "heat_capacity_weighted_anharmonic_linewidth_percent_of_frequency": 1.7, "cubic_forces_at_classical_thermal_displacements_percent_of_harmonic": 10, "four_phonon_percent_of_heat_carrying_phonons_scattering": 5, "tunnelling_percent_of_conductivity": null}, "structure": {"cell": {"a": 5.6, "b": 9.701, "c": 5.595, "beta": 109.46}, "sites": [["Y", "2a", 0, 0, 0], ["Sc", "2d", 0, 0.5, 0.5], ["Sc", "4g", 0, 0.3337, 0], ["Sc", "4h", 0, 0.1689, 0.5], ["N", "4i", 0.2582, 0, 0.7446], ["N", "8j", 0.2434, 0.3284, 0.7453]], "relaxed_in": "r²SCAN", "starting_structure": "a calculated one from the Alexandria database"}, "ground_state": {"method": "r²SCAN", "program": "dft", "energy_above_hull_meV_per_atom": 39, "magnetic_order": "none"}, "notes_on_the_results": {"notes": ["The conductivity would be 6% higher without four-phonon scattering, and unchanged in the relaxation-time approximation.", "Our own correction for the longest sound waves, which phono3py's mesh samples poorly, gives 15% of the conductivity.", "Tunnelling isn't calculated again for the mean values without four-phonon scattering, with one isotope of each element and in grains, but is held at 0.67 W/(m K).", "By the fitted force constants, the lowest optical mode at Γ is 185 cm⁻¹, moving the atoms mostly along a, with 63% of its kinetic energy on Sc (46% on Sc3 and 11% on Sc2) and 36% on Y; and the lowest mode of the waves that double the cell, at q = (0, 0, 1/2), is 134 cm⁻¹, moving the atoms mostly along a, with 50% of its kinetic energy on Y and 45% on Sc (45% on Sc2).", "A separate calculation of its harmonic spectrum, by frozen waves, found no imaginary mode at its own wavevectors.", "The remaining notes are on the crystal's structure and ground state.", "In r²SCAN, a gap as narrow as this crystal's is often half the real one, or less."]}, "run_times": {"this_property": ["Drawing of randomly displaced supercells: 2 s on 4 vCPUs (Intel Xeon).", "r²SCAN single point, 91 runs: from 24 s (36 atoms, 40 k-points) to 3.9 min (60 atoms, 25 k-points) on 4 vCPUs, summing to 2.1 h.", "r²SCAN single point, 11 runs: from 3 s (60 atoms, 30 k-points) to 4 s (60 atoms, 60 k-points) on one H100 GPU, summing to 37 s.", "r²SCAN single point, 20 runs: from 12 s (36 atoms, 45 k-points) to 56 s (60 atoms, 36 k-points) on 16 vCPUs, summing to 10 min.", "r²SCAN DFPT permittivity and Born charges with their ground state (12 atoms, 180 k-points, 8×8×8 k-mesh for the density and further k-points of its own for the field's response): 5.0 min on 4 vCPUs (Intel Xeon 6975P-C).", "phono3py and FourPhonon, phonon Boltzmann transport with three-phonon scattering and randomly sampled four-phonon processes, after a fit of force constants to given forces (12 atoms, 810 three-phonon q-points): 5.9 min on 16 vCPUs (AMD EPYC).", "Together these used 13 vCPU-hours and 37 s of an H100."]}}